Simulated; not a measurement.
{"formula": "BaSm2CuO5", "space_group": "Pnma", "property": "relaxed structure and ground state", "method": {"name": "revPBE", "program": "our DFT code", "in_general": "The crystal is relaxed with density functional theory in our DFT code, a plane-wave PAW code, using revPBE, a GGA functional, with spin. DFT starts from a learned potential's guess (PET-MAD or PET-OMat) where that lies near the starting structure, and from the starting structure too where the guess goes far. A few collinear magnetic orders are tried wherever a moment survives, and the relaxation keeps the starting symmetry unless such an order lowers it. All this is at 0 K, for perfectly ordered crystals, without zero-point energy, spin–orbit coupling, a Hubbard U or long-range dispersion forces.", "caveats": ["Holding 4f in the core can leave false steps in formation energy against La and Lu, which keep it in the valence. We haven't measured them in revPBE. A frozen 4f shell overstates the lanthanides' contraction. In our r²SCAN tests against measured cells, insulators' volumes were typically 2% too large with Pr or Nd and 1 to 2% too small with Dy to Tm, against 0.5% too large with Y, La or Lu.", "Our PAW files hold the 4f electrons of Sm in the core, as those of a trivalent ion, so its 4f moments and levels are left out unless a method treats that shell by name."]}, "notes": ["Sm is calculated as trivalent, with its 4f electrons held in the core, so their moment and levels are left out. Its PAW file is pslibrary's, regenerated by Quantum ESPRESSO 7.5's atomic code with an added f projector that was set by agreement with VASP.", "Holding 4f in the core can leave false steps in formation energy against La and Lu, which keep it in the valence. We haven't measured them in revPBE. A frozen 4f shell overstates the lanthanides' contraction. In our r²SCAN tests against measured cells, insulators' volumes were typically 2% too large with Pr or Nd and 1 to 2% too small with Dy to Tm, against 0.5% too large with Y, La or Lu."], "structure": {"cell": {"a": 12.527, "b": 5.832, "c": 7.483}, "sites": [["Ba", "4c", 0.0931, 0.25, 0.0652], ["Sm", "4c", 0.2141, 0.25, 0.6082], ["Sm", "4c", 0.4264, 0.25, 0.8939], ["Cu", "4c", 0.3376, 0.25, 0.2753], ["O", "4c", 0.4047, 0.25, 0.5789], ["O", "8d", 0.0695, 0.5093, 0.6609], ["O", "8d", 0.228, 0.007, 0.3474]], "relaxed_in": "revPBE", "starting_structure": "a measured one from the Crystallography Open Database", "before_relaxation": {"space_group": "Pnma", "cell": {"a": 12.405, "b": 5.744, "c": 7.283}, "sites": [["Ba", "4c", 0.0942, 0.25, 0.0679], ["Sm", "4c", 0.211, 0.25, 0.6146], ["Sm", "4c", 0.4261, 0.25, 0.8946], ["Cu", "4c", 0.3408, 0.25, 0.2868], ["O", "4c", 0.405, 0.25, 0.576], ["O", "8d", 0.063, 0.511, 0.668], ["O", "8d", 0.226, 0.006, 0.351]]}}, "values": {"volume_Å3_per_atom": 15.19, "density_g_per_cm3": 7.07, "formation_energy_eV_per_atom": -2.455, "band_gap_eV": 0.87, "least_direct_gap_eV": 0.89, "magnetic_order_without_4f_moments": "antiferromagnetic", "net_spin_moment_without_4f_moments_μB_per_formula_unit": 0.0, "largest_atomic_spin_moment_without_4f_moments_μB": 0.54}, "measured": ["Measured at an unlisted temperature: a = 12.405 Å, b = 5.744 Å and c = 7.283 Å (Schiffler and Müller-Buschbaum, Zeitschrift für anorganische und allgemeine Chemie, 1986; COD 2002374). The relaxed volume is 5.3% larger. In the measured cell, the relaxed fractional coordinates put every atom within 0.10 Å of its measured place."], "notes_on_the_results": {"notes": ["Relaxed BaSm₂CuO₅: space group Pnma, 36 atoms in the primitive cell, 15.19 Å³ per atom, 7.07 g/cm³", "Neighbours: Ba has 11 O (1 at 2.59 and 10 at 2.92 to 3.40 Å). Sm1 has 7 O at 2.39 to 2.44 Å. Sm2 has 7 O at 2.37 to 2.47 Å and 1 Cu at 3.06 Å. Cu has 5 O (2 at 2.01, 2 at 2.05 and 1 at 2.42 Å) and 2 Sm at 2.93 and 3.06 Å [CuO₅ square pyramid]. O1 has 2 Sm at 2.37 and 2.40 Å, 1 Cu at 2.42 Å and 3 Ba (1 at 2.59 and 2 at 2.92 Å). O2 and O3 have 1 Cu at 2.01 to 2.05 Å, 3 Sm at 2.38 to 2.47 Å and 2 Ba at 3.05 to 3.40 Å. The shortest Sm–Sm distance is 3.41 Å, Ba–Cu 3.42 Å, Ba–Sm 3.74 Å and Ba–Ba 3.86 Å.", "Formation energy: −2.455 eV per atom, from bcc Ba (space group Im-3m), rhombohedral Sm (space group R-3m), fcc Cu (space group Fm-3m) and O₂ molecules.", "Magnetism: antiferromagnetic, with no net moment. Spins are opposed in half of the Cu–Cu pairs at 5.23 Å and in all at 5.83 Å. The spins form alternating (011) layers, 4.6 Å apart. The moments within atomic spheres, whose radii are about 0.4 of each atom's shortest bond and so grow with it, are Cu ±0.54, O2 ±0.09, O3 ±0.10 μB. Sm's 4f moment is left out, since its 4f electrons are held in the core.", "This is the lowest state found from 14 collinear starts. On the structure relaxed from parallel spins, rougher runs with fewer k-points give the states these energies in meV per Cu, by the share of Cu–Cu pairs that are opposed: this order (half at 5.23 Å, half at 6.03 Å, none at 6.28 Å and all at 7.48 Å), −16.8; half at 5.23 Å, half at 6.03 Å, none at 6.28 Å and none at 7.48 Å, −16.8; none at 5.23 Å, all at 6.03 Å, all at 6.28 Å and none at 7.48 Å, −15.5; all at 5.23 Å, none at 6.03 Å, all at 6.28 Å and none at 7.48 Å, −13.4; parallel, 0. With the full k-points, and relaxed only where that promised a gain, this state lies 17.4 meV per Cu below parallel spins. This order promised next to none, so its structure is the one to which the parallel start relaxed. The list leaves out further states, from −10.6 up.", "Band gap (revPBE): 0.87 eV, indirect. The least direct gap is 0.89 eV. That is in the zone of the magnetic cell, which is twice as large as the crystal's primitive cell and folds its bands."]}, "run_times": {"this_calculation": ["The learned potential PET-OMat, first guess at the structure, which DFT may not use (36 atoms): 9 s on 4 vCPUs (Intel Xeon).", "Our DFT code, revPBE single point, 9 runs (36 atoms): from 21 s (24 k-points, light settings) to 91 s (24 k-points, spin-polarised, light settings) on 4 vCPUs (AMD EPYC), summing to 8.8 min.", "Our DFT code, revPBE single point, 14 runs (spin-polarised): from 10 s (36 atoms, 24 k-points, light settings) to 86 s (72 atoms, 45 k-points) on 16 vCPUs (AMD EPYC), summing to 7.7 min.", "Our DFT code, revPBE relaxation (36 atoms, 40 k-points, spin-polarised, 9 steps): 2.6 min on 16 vCPUs (AMD EPYC).", "Our DFT code, revPBE single point with band energies, 3 runs (72 atoms, 45 k-points, spin-polarised): from 87 s (bands at 10 k-points) to 5.5 min (bands at 71 k-points) on 16 vCPUs (AMD EPYC), summing to 12 min.", "Together these used 6.5 vCPU-hours."]}}